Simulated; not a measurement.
{"formula": "K2Ni3Te4", "space_group": "Fmmm", "property": "electric field gradients and quadrupole couplings", "method": {"name": "r²SCAN+rVV10", "program": "our DFT code", "known_error": "In our tests on 74 crystals, 83 quadrupole couplings of various elements lay typically 10% from the measured ones, and within 25% four times in five, though small ones can be far off."}, "notes": ["The gradients are for atoms at rest. Vzz is the tensor's principal value of largest size. A coupling is the size of eQVzz/h, for the isotope's tabulated quadrupole moment Q (Stone, IAEA, INDC(NDS)-0833, 2021). A site's number counts its element's sites in the structure's order.", "Spin–orbit coupling is left out, which can move the gradients at and beside Te. In our tests it moved some heavy elements' by next to nothing, and Bi's in Bi₂Se₃ by over half.", "The remaining notes are on the crystal's structure and ground state.", "Without spin–orbit coupling, a narrow gap in r²SCAN+rVV10 of a compound of Sb, Te, Hg or Tl can be too wide as well as too narrow."], "caution": "Some of these results are doubtful; see the notes after them.", "structure": {"cell": {"a": 6.317, "b": 11.366, "c": 13.495}, "sites": [["K", "8i", 0, 0, 0.3608], ["Ni", "4a", 0, 0, 0], ["Ni", "8e", 0.25, 0.25, 0], ["Te", "16m", 0, 0.1629, 0.1229]], "relaxed_in": "r²SCAN+rVV10", "starting_structure": "a calculated one from the Alexandria database"}, "values": {"sites": {"K": {"Vzz_1e21_V_per_m2": 1.29, "asymmetry": 0.15, "Vzz_axis": "along c (towards a neighbouring K)", "isotope": "39K", "quadrupole_coupling_size_MHz": 1.89, "highest_NQR_line_MHz": 0.946}, "Ni1": {"Vzz_1e21_V_per_m2": -7.63, "asymmetry": 0.77, "isotope": "61Ni", "quadrupole_coupling_size_MHz": 29.9, "highest_NQR_line_MHz": 16.3}, "Ni2": {"Vzz_1e21_V_per_m2": -10.5, "asymmetry": 0.45, "isotope": "61Ni", "quadrupole_coupling_size_MHz": 41.1, "highest_NQR_line_MHz": 21.2}, "Te": {"Vzz_1e21_V_per_m2": -4.53, "asymmetry": 0.18}}}, "ground_state": {"method": "r²SCAN+rVV10", "program": "our DFT code", "energy_above_hull_meV_per_atom": 51, "magnetic_order": "none"}, "notes_on_the_results": {"notes": ["The gradient at Ni1 and Ni2 is less sure than the known error says. In our repeats of gradients over 0.3 × 10²¹ V/m² that passed our other checks, our DFT code's and VASP's sizes differed by over a quarter at 17 of 48 sites of Ni and 12 of 44 of Ir, against 4% of all others."]}, "run_times": {"this_property": ["Our DFT code, r²SCAN+rVV10 single point with electric field gradients (9 atoms, 192 k-points): 40 s on 4 vCPUs (Intel Xeon)."]}}